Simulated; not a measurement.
{"what": "The least recoil energy that knocks H off a surface, as in sputtering and in the ion step of plasma atomic layer etching", "surface": "Si(110), with one H on each top Si atom, then modified (added H: 4 in the cell, or 3.2 per nm²)", "kick": "It's given to the H atom, along the outward normal.", "series": "Other records change the material, its ending, the modifier, its coverage, the kicked atoms or the angle.", "method": "Born–Oppenheimer molecular dynamics in plane-wave PAW DFT, with r²SCAN in VASP, a cutoff of 400 eV and no dipole correction. It has a shifted 2×2 mesh, Gaussian smearing of 0.08 eV, whose free energy it follows, and the PAW files H and Si.", "search": "The kicked atoms are given one common velocity, and the rest start still, at 0 K. Velocity Verlet moves them on VASP's forces, with no thermostat and a time step that keeps each move under about 0.1 Å. As bonds stretch, the electrons are solved again from spin-polarised starts, and a lower state is taken. A trial near the threshold then goes back to about where that state became the lower. The energy that it still gains is added to the outward motion of the kicked atoms and their ligands. A trial ends once the leading atom has turned back, or has come clear, with whatever it carries, by 2.5 Å more than the covalent radii's sum and at least 4 Å, or by 0.8 Å less once it's over the whole slab and pulled by under 0.2 eV/Å. One that does neither in 1.6 ps or 700 steps, or that nears the slab's next image, counts as not leaving. One that is clear counts as leaving if it has energy to spare. That is its kinetic energy along the normal, less the binding that remains and the numerical drift of the total energy, of which a hot molecule, or one with atoms that weren't kicked, is charged only its rise's share. The binding comes from the slab and the fragment calculated apart, each neutral and as it stands. Kicks are tried until one that takes it off and one that doesn't lie within 6%. That assumes that a stronger kick never does less, which can fail where the atom runs into others or can take them with it. Where that seemed likely, a weaker kick was tried too.", "limits": "This is one site and one direction, and counts only the first flight. What leaves is taken to be neutral, and the electrons stay in their lowest state that was found. Their total spin is free to change, which a real flight may be too quick for, and would then cost more. There are no vibrations, which would spread the threshold, and no spin–orbit coupling, which would lower it for a heavy open-shell atom. It isn't the ion energy at which sputtering begins, since an ion passes on only part of its energy, and that has to be turned outwards.", "check_against_measurements": "Three thresholds in r²SCAN were checked against electron-beam damage. A threshold's largest part is the energy to free an atom, which was checked by 24 elements' cohesive energies, without zero-point or spin–orbit terms. In r²SCAN those are a mean of 0.36 eV (6%) off, and the differences between elements 0.51 eV (25%), of which 94% have the right sign. The three thresholds meet the marks that were set beforehand, but those differences miss theirs, of 20%, so a comparison between elemental solids is rough. Its bonds to other elements weren't checked.", "slab": "H₂₈Si₆₀, over 125 Å². The slab was cut from the bulk crystal, with 5 atomic layers and an H-capped back. The lowest layer and its H are held. The modified layer is the lowest, in r²SCAN+rVV10 in our DFT code, of those that learned potentials proposed after 4,246 trial structures. A plasma leaves a layer that is less ordered, and often thicker. Its lattice is r²SCAN+rVV10's, from our DFT code. Its free atoms were relaxed in r²SCAN in VASP, to a largest force of 0.02 eV/Å.", "threshold_in_r²SCAN": {"eV": 4.21, "between_eV": [4.101, 4.327], "found": "as the middle of those two kicks, to within 2.7%", "the_H_leaves_just_above_it_as": "H", "ratio_to_the_frozen_removal_energy": 1.1}, "the_kicked_atoms": {"about": "In r²SCAN, before the kick. Bonds are judged by distance, up to 1.25 times the covalent radii's sum, but none is counted between a compound's cations, and only one for an H on a non-metal. Bader's charges scatter by about 0.1 e between like atoms, and divide a bond between the host's own atoms unreliably.", "kicked_mass_Da": 1.0, "depth_of_the_H_under_the_highest_atom_Å": 0.0, "bonds_to_the_rest_Å": {"H–Si": [1.49]}, "Bader_charges_e": {"the_kicked_H": -0.62, "mean_of_the_atoms_that_hold_it": {"Si": 1.93}}, "the_slab's_gap_on_these_k_points_eV": 2.14}, "frozen_removal_energy": {"about": "The energy to take the kicked atoms far away with every atom frozen, theirs and the slab's, as single points on the r²SCAN structure. The slab and the free atoms are each neutral, and each the lowest that a few starting spins led to. The other methods start from r²SCAN's electronic states, and only rVV10 has long-range dispersion. Nothing relaxes, so it's more than a desorption energy.", "eV": {"r²SCAN": 3.82, "r²SCAN+rVV10": 3.83, "PBEsol": 3.84, "RPBE": 3.69, "HSE06": 3.8}, "the_methods": "agree that it costs energy", "spread_eV": 0.16, "spread_%_of_r²SCAN's": 4.1, "moments_in_r²SCAN_μB": {"free H": 1, "the slab that is left": 1.0}}, "trials_in_r²SCAN": [{"kick_eV": 4.101, "outcome": "the H turned back", "after_fs": 108, "steps_calculated": 82, "highest_rise_Å": 2.62, "gained_by_changes_of_spin_state_eV": 0.02, "drift_of_the_total_energy_%_of_the_kick": 0.0}, {"kick_eV": 4.327, "outcome": "H leaves", "after_fs": 20, "steps_calculated": 34, "highest_rise_Å": 2.68, "kinetic_energy_along_the_normal_eV": 0.23, "binding_that_remains_eV": 0.08, "spare_eV": 0.14, "gained_by_changes_of_spin_state_eV": 0.03, "drift_of_the_total_energy_%_of_the_kick": 0.1}, {"kick_eV": 5.645, "outcome": "H leaves", "after_fs": 12, "steps_calculated": 31, "highest_rise_Å": 2.7, "kinetic_energy_along_the_normal_eV": 1.66, "binding_that_remains_eV": 0.08, "spare_eV": 1.58, "gained_by_changes_of_spin_state_eV": 0.01, "drift_of_the_total_energy_%_of_the_kick": 0.1}], "the_slowest_flight_that_left": {"about": "In r²SCAN, after the kick of 4.327 eV. The rise, the kinetic energy and the pull are along the normal, for the centre of mass of the kicked atoms with any ligands that hung on them, less any that have broken away. Their moment is that within the PAW spheres, which hold only part of it.", "columns": ["fs", "rise_Å", "kinetic_energy_eV", "the_cell's_potential_energy_eV", "pull_back_eV_per_Å", "moment_μB"], "rows": [[1.93, 0.54, 3.51, 0.8, 2.54, 0.0], [4.21, 1.06, 2.07, 2.12, 2.74, 0.0], [7.22, 1.55, 0.97, 3.09, 1.43, 0.27], [11.19, 2.01, 0.5, 3.51, 0.7, 0.33], [17.86, 2.55, 0.26, 3.76, 0.25, 0.37]], "hardest_pull_eV_per_Å": 2.81, "at_a_rise_of_Å": 0.89, "as_H_comes_clear": {"angle_from_the_normal_deg": 45, "kinetic_energy_of_its_sideways_motion_eV": 0.23, "kinetic_energy_of_the_slab_eV": 0.08, "largest_move_of_an_atom_of_the_slab_Å": 0.24}}, "least_energy_of_a_particle_that_could_give_the_kick": {"about": "By the kinematics of one elastic head-on collision, from the r²SCAN threshold. They hold only for one direct hit from behind the atom, as by an electron that has crossed a thin foil, and aren't thresholds for a plasma's ions.", "an_ion_eV": {"He": 6.56, "Ne": 23.3, "Ar": 43.9, "Kr": 89.7, "Xe": 139.0}, "an_electron_keV": 1.93}, "tests_of_the_method": {"The frozen removal energy in r²SCAN on a Γ-centred 3×3 mesh": {"eV": 3.82, "difference_eV": 0.0, "difference_%": 0.0}}, "structure": {"about": "In Å, with atoms counted from 0.", "cell": [[11.531, 0.0, 0.0], [0.0, 10.872, 0.0], [0.0, 0.0, 25.8]], "symbols": ["Si", "Si", "Si", "Si", "Si", "Si", "Si", "Si", "Si", "Si", "Si", "Si", "H", "H", "H", "H", "H", "H", "H", "H", "H", "H", "H", "H", "Si", "Si", "Si", "Si", "Si", "Si", "Si", "Si", "Si", "Si", "Si", "Si", "Si", "Si", "Si", "Si", "Si", "Si", "Si", "Si", "Si", "Si", "Si", "Si", "Si", "Si", "Si", "Si", "Si", "Si", "Si", "Si", "Si", "Si", "Si", "Si", "Si", "Si", "Si", "Si", "Si", "Si", "Si", "Si", "Si", "Si", "Si", "Si", "H", "H", "H", "H", "H", "H", "H", "H", "H", "H", "H", "H", "H", "H", "H", "H"], "positions": [[9.609, 4.077, 3.214], [9.609, 9.513, 3.214], [1.922, 4.077, 3.214], [1.922, 9.513, 3.214], [5.766, 4.077, 3.214], [5.766, 9.513, 3.214], [7.687, 0.0, 3.214], [7.687, 5.436, 3.214], [0.0, 0.0, 3.214], [0.0, 5.436, 3.214], [3.844, 0.0, 3.214], [3.844, 5.436, 3.214], [9.609, 3.203, 2.0], [9.609, 8.639, 2.0], [1.922, 3.203, 2.0], [1.922, 8.639, 2.0], [5.766, 3.203, 2.0], [5.766, 8.639, 2.0], [7.687, 0.874, 2.0], [7.687, 6.31, 2.0], [0.0, 0.874, 2.0], [0.0, 6.31, 2.0], [3.844, 0.874, 2.0], [3.844, 6.31, 2.0], [-0.001, 6.792, 5.136], [-0.002, 1.359, 5.127], [3.844, 6.795, 5.126], [3.844, 1.363, 5.124], [7.687, 6.792, 5.136], [7.688, 1.358, 5.131], [9.609, 2.719, 5.127], [9.609, 8.15, 5.126], [1.92, 2.718, 5.127], [1.922, 8.151, 5.127], [5.768, 2.719, 5.127], [5.766, 8.153, 5.128], [1.927, 9.516, 7.041], [1.922, 4.08, 7.044], [5.76, 9.515, 7.045], [5.767, 4.082, 7.043], [9.608, 9.501, 7.048], [9.609, 4.079, 7.047], [0.002, 5.434, 7.064], [0.0, -0.011, 7.038], [3.844, 5.44, 7.047], [3.844, 0.007, 7.041], [7.687, 5.437, 7.065], [7.687, -0.009, 7.048], [3.844, 1.377, 8.952], [3.841, 6.804, 8.965], [7.682, 1.345, 8.972], [7.684, 6.798, 8.989], [0.005, 1.339, 8.956], [0.007, 6.794, 8.987], [1.923, 8.169, 8.966], [1.911, 2.716, 8.955], [5.763, 8.165, 8.969], [5.775, 2.719, 8.955], [9.614, 8.143, 8.972], [9.612, 2.677, 8.929], [5.737, 4.075, 10.864], [5.759, 9.545, 10.879], [7.862, 1.218, 12.902], [9.608, 9.514, 10.869], [1.934, 4.062, 10.873], [1.938, 9.545, 10.877], [3.848, 10.899, 10.864], [3.833, 5.409, 10.852], [7.694, 10.869, 10.9], [7.451, 5.64, 11.024], [-0.002, 10.861, 10.878], [0.232, 5.64, 11.026], [5.696, 3.213, 12.082], [-1.017, 5.044, 11.539], [1.962, 3.199, 12.091], [8.441, 2.566, 12.668], [9.599, 8.649, 12.088], [8.694, 5.025, 11.528], [-0.021, 11.752, 12.077], [0.674, 6.651, 12.027], [9.621, 3.517, 10.159], [7.023, 6.649, 12.032], [1.975, 8.695, 12.103], [3.847, 11.772, 12.076], [8.766, 0.471, 13.815], [5.721, 8.703, 12.11], [3.837, 6.263, 12.078], [6.542, 1.365, 13.564]], "held_atoms": [0, 1, 2, 3, 4, 5, 6, 7, 8, 9, 10, 11, 12, 13, 14, 15, 16, 17, 18, 19, 20, 21, 22, 23], "kicked_atoms": [84], "direction_of_the_kick": [0, 0, 1], "moves_of_over_0.2_Å_by_the_end_of_the_trial_at_4.327_eV": {"H 75": [0.16, -0.08, 0.17], "H 84": [-0.84, 0.74, 2.68]}}, "run_times": ["r²SCAN relaxation in VASP (88 atoms): 464 s on 32 vCPUs (AMD EPYC).", "single point in VASP (r²SCAN), 6 runs (87 to 88 atoms): 53 to 477 s each on 32 vCPUs (AMD EPYC, Intel Xeon).", "single points of a free atom or molecule in VASP, in several spin states (r²SCAN) (1 atoms): 19 s on 16 vCPUs (Intel Xeon).", "a leg of a r²SCAN trajectory in VASP, 4 runs (88 atoms): 1,031 to 4,614 s each on 32 vCPUs (AMD EPYC, Intel Xeon).", "single points in VASP (r²SCAN, r²SCAN+rVV10, PBEsol, RPBE), 2 runs (87 to 88 atoms): 105 to 313 s each on 32 vCPUs (AMD EPYC).", "single points of a free atom or molecule in VASP, in several spin states (r²SCAN, r²SCAN+rVV10, PBEsol, RPBE) (1 atoms): 44 s on 16 vCPUs (Intel Xeon).", "r²SCAN single point in VASP, with Bader's charges by critic2 (88 atoms): 122 s on 32 vCPUs (AMD EPYC).", "single points in VASP (r²SCAN, HSE06), 2 runs (87 to 88 atoms): 805 to 2,225 s each on 32 vCPUs (Intel Xeon).", "single points of a free atom or molecule in VASP, in several spin states (r²SCAN, HSE06) (1 atoms): 64 s on 16 vCPUs (AMD EPYC)."]}